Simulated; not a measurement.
{"formula": "C22H12S4", "space_group": "C2/c", "property": "electric field gradients and quadrupole couplings", "method": {"name": "r²SCAN+rVV10", "program": "dft", "known_error": "In our tests on 74 crystals, 83 quadrupole couplings of various elements lay typically 10% from the measured ones, and within 25% four times in five, though small ones can be far off."}, "notes": ["The gradients are for atoms at rest. Vzz is the tensor's principal value of largest size. A coupling is the size of eQVzz/h, for the isotope's tabulated quadrupole moment Q (Stone, IAEA, INDC(NDS)-0833, 2021). A site's number counts its element's sites in the structure's order.", "Our tests had no ²H. Where water or a CH₃, NH₃ or NH₄ group turns, a measured coupling is an average, and can be far smaller."], "caution": "Some of these results are doubtful; see the notes after them.", "values": {"sites": {"C1": {"Vzz_1e21_V_per_m2": 2.05, "asymmetry": 0.6}, "C2": {"Vzz_1e21_V_per_m2": -2.29, "asymmetry": 0.19}, "C3": {"Vzz_1e21_V_per_m2": 1.41, "asymmetry": 0.15}, "C4": {"Vzz_1e21_V_per_m2": -1.92, "asymmetry": 0.14}, "C5": {"Vzz_1e21_V_per_m2": -1.66, "asymmetry": 0.65}, "C6": {"Vzz_1e21_V_per_m2": 1.85, "asymmetry": 0.62}, "C7": {"Vzz_1e21_V_per_m2": -2.44, "asymmetry": 0.03}, "C8": {"Vzz_1e21_V_per_m2": 2.72, "asymmetry": 0.24}, "C9": {"Vzz_1e21_V_per_m2": 2.45, "asymmetry": 0.23}, "C10": {"Vzz_1e21_V_per_m2": 2.67, "asymmetry": 0.14}, "C11": {"Vzz_1e21_V_per_m2": 2.65, "asymmetry": 0.09}, "H1": {"Vzz_1e21_V_per_m2": 2.8, "asymmetry": 0.09, "isotope": "2H", "quadrupole_coupling_size_MHz": 0.193, "highest_NQR_line_MHz": 0.149}, "H2": {"Vzz_1e21_V_per_m2": 2.92, "asymmetry": 0.07, "isotope": "2H", "quadrupole_coupling_size_MHz": 0.202, "highest_NQR_line_MHz": 0.155}, "H3": {"Vzz_1e21_V_per_m2": 2.87, "asymmetry": 0.07, "isotope": "2H", "quadrupole_coupling_size_MHz": 0.198, "highest_NQR_line_MHz": 0.152}, "H4": {"Vzz_1e21_V_per_m2": 2.87, "asymmetry": 0.08, "isotope": "2H", "quadrupole_coupling_size_MHz": 0.198, "highest_NQR_line_MHz": 0.153}, "H5": {"Vzz_1e21_V_per_m2": 2.89, "asymmetry": 0.06, "isotope": "2H", "quadrupole_coupling_size_MHz": 0.2, "highest_NQR_line_MHz": 0.153}, "H6": {"Vzz_1e21_V_per_m2": 2.89, "asymmetry": 0.07, "isotope": "2H", "quadrupole_coupling_size_MHz": 0.2, "highest_NQR_line_MHz": 0.153}, "S1": {"Vzz_1e21_V_per_m2": 17.8, "asymmetry": 0.77, "Vzz_axis": "at 44° to its shortest bond (to C)", "isotope": "33S", "quadrupole_coupling_size_MHz": 29.8, "highest_NQR_line_MHz": 16.3}, "S2": {"Vzz_1e21_V_per_m2": 18.6, "asymmetry": 0.92, "Vzz_axis": "at 44° to its shortest bond (to C)", "isotope": "33S", "quadrupole_coupling_size_MHz": 31.3, "highest_NQR_line_MHz": 17.7}}}, "structure": {"cell": {"a": 37.851, "b": 5.803, "c": 7.743, "beta": 93.39}, "sites": [["C", "8f", 0.0062, 0.1011, 0.0337], ["C", "8f", 0.0425, 0.1614, 0.0663], ["C", "8f", 0.0556, 0.3626, 0.1428], ["C", "8f", 0.0928, 0.3609, 0.1615], ["C", "8f", 0.1082, 0.162, 0.1001], ["C", "8f", 0.1459, 0.1644, 0.1122], ["C", "8f", 0.1582, 0.373, 0.1907], ["C", "8f", 0.1707, 0.0055, 0.057], ["C", "8f", 0.1942, 0.4194, 0.2183], ["C", "8f", 0.2065, 0.0539, 0.0821], ["C", "8f", 0.2182, 0.2584, 0.1631], ["H", "8f", 0.0126, 0.2322, 0.4306], ["H", "8f", 0.0388, 0.5006, 0.1845], ["H", "8f", 0.1619, 0.153, 0.4942], ["H", "8f", 0.203, 0.4216, 0.7808], ["H", "8f", 0.2256, 0.068, 0.5373], ["H", "8f", 0.2463, 0.2936, 0.1812], ["S", "8f", 0.0766, 0.0258, 0.5164], ["S", "8f", 0.124, 0.4445, 0.744]], "relaxed_in": "r²SCAN+rVV10", "starting_structure": "a measured one from the Crystallography Open Database"}, "ground_state": {"method": "r²SCAN+rVV10", "program": "dft", "energy_above_hull_meV_per_atom": 182, "magnetic_order": "none"}, "notes_on_the_results": {"notes": ["By Löwdin's projections, S1's p orbital along the axis of Vzz holds 0.96 electrons, and the two across it 1.51 each on average; S2's p orbital along the axis of Vzz holds 0.95 electrons, and the two across it 1.52 each on average. These counts move charge from anions to cations, so they compare only between sites with like neighbours, and to about 0.03 electron. In our tests such counts followed large changes of a gradient, but not always those of about 10%.", "Where the asymmetry is near 1, Vzz's sign and axis say little.", "The remaining notes are on the crystal's structure and ground state.", "In our tests on crystals of molecules, so narrow a gap in r²SCAN+rVV10 was typically 25 to 40% narrower than HSE06's, which may itself be too narrow."]}, "run_times": {"this_property": ["r²SCAN+rVV10 single point with electric field gradients (76 atoms, 49 k-points): 36 s on 16 vCPUs (Intel Xeon).", "r²SCAN+rVV10 single point (76 atoms, 49 k-points): 57 s on 16 vCPUs (Intel Xeon).", "Together these used 25 vCPU-minutes."]}}